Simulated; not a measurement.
{"formula": "C16H18N2O9", "space_group": "P1", "property": "spin–orbit splittings at the band edges", "method": {"name": "r²SCAN with spin–orbit coupling", "program": "dft", "known_error": "In our tests on 11 semiconductors with no atom heavier than tellurium, r²SCAN's split-off energies were typically 5% under the measured ones (in Carrier and Wei, arXiv:cond-mat/0403409), while its gaps are usually too narrow, and its spin splittings have had only one test against measurement (Sakano et al., arXiv:1205.3005)."}, "notes": ["The bands, and so the gap, were made self-consistent with spin–orbit coupling, with no atom moved.", "Coordinates of k are in the reciprocal axes of the conventional cell.", "The remaining notes are on the crystal's structure and ground state.", "In a crystal of molecules, the gap in r²SCAN+rVV10 was typically 35 to 45% narrower than by G₀W₀ in our tests."], "structure": {"cell": {"a": 3.649, "b": 9.954, "c": 11.194, "alpha": 86.25, "beta": 80.11, "gamma": 83.62}, "sites": [["C", "1a", 0, 0, 0], ["C", "1a", 0.0289, 0.1307, 0.3995], ["C", "1a", 0.0626, 0.9299, 0.1076], ["C", "1a", 0.1498, 0.9443, 0.8892], ["C", "1a", 0.2667, 0.8027, 0.1046], ["C", "1a", 0.331, 0.5008, 0.5536], ["C", "1a", 0.3546, 0.7335, 0.221], ["C", "1a", 0.3522, 0.8171, 0.8856], ["C", "1a", 0.4053, 0.7455, 0.9937], ["C", "1a", 0.5282, 0.7615, 0.7672], ["C", "1a", 0.6156, 0.2947, 0.572], ["C", "1a", 0.6767, 0.3385, 0.4491], ["C", "1a", 0.7548, 0.1669, 0.611], ["C", "1a", 0.7872, 0.1363, 0.9997], ["C", "1a", 0.8866, 0.2577, 0.3603], ["C", "1a", 0.9619, 0.086, 0.5221], ["H", "1a", 0.0804, -0.0137, 0.5487], ["H", "1a", 0.112, 1.0013, 0.8057], ["H", "1a", 0.2002, 0.0641, 0.3346], ["H", "1a", 0.1584, 0.5935, 0.5768], ["H", "1a", 0.198, 0.4351, 0.0175], ["H", "1a", 0.2993, 0.4043, 0.7259], ["H", "1a", 0.3288, 0.487, 0.1346], ["H", "1a", 0.4761, 0.5278, 0.363], ["H", "1a", 0.5687, 0.6476, 0.9914], ["H", "1a", 0.5061, 0.2747, 0.1003], ["H", "1a", 0.6016, 0.8016, 0.5927], ["H", "1a", 0.595, 0.765, 0.4132], ["H", "1a", 0.7044, 0.1341, 0.7061], ["H", "1a", 0.8951, 0.3644, 0.8866], ["H", "1a", 0.895, 0.5191, 0.8456], ["H", "1a", 0.9373, 0.2928, 0.2659], ["H", "1a", 0.9961, 0.7816, 0.4267], ["H", "1a", 0.9537, 0.9739, 0.194], ["O", "1a", 0.0521, 0.4397, 0.8713], ["O", "1a", 0.3445, 0.8098, 0.308], ["O", "1a", 0.2678, 0.4077, 0.0968], ["O", "1a", 0.438, 0.6074, 0.2256], ["O", "1a", 0.4603, 0.8403, 0.6736], ["O", "1a", 0.6478, 0.1796, 0.1076], ["O", "1a", 0.7263, 0.6531, 0.7577], ["O", "1a", 0.7684, 0.7484, 0.4736], ["O", "1a", 0.7499, 0.2015, 0.9044], ["N", "1a", 0.4009, 0.4002, 0.6336], ["N", "1a", 0.492, 0.4674, 0.4424]], "relaxed_in": "r²SCAN+rVV10", "starting_structure": "a measured one from the Crystallography Open Database"}, "values": {"r²SCAN_gap_without_the_coupling_eV": 2.91, "r²SCAN_gap_with_the_coupling_eV": 2.91, "valence_top_at": "zone-boundary point k = (0, 0, 0.5)", "conduction_bottom_at": "zone-boundary point k = (0.5, 0, 0.5)", "valence_spin_splitting_meV": 0, "valence_spin_splitting_coefficient_α_eV_Å": "under 0.05", "conduction_spin_splitting_meV": 0, "conduction_spin_splitting_coefficient_α_eV_Å": "under 0.05"}, "ground_state": {"method": "r²SCAN+rVV10", "program": "dft", "energy_above_hull_meV_per_atom": 142, "magnetic_order": "none"}, "notes_on_the_results": {"notes": ["Without the coupling, neither edge is a threefold level that lies clear of the other bands, so no split-off energy is given.", "Spins at the valence edge: the band's two branches lie within 1 meV of each other. Near the zone-boundary point k = (0, 0, 0.5) they have no splitting that is linear in k, or one with a coefficient under 0.05 eV Å.", "Spins at the conduction edge: the band's two branches lie within 1 meV of each other. Near the zone-boundary point k = (0.5, 0, 0.5) they have no splitting that is linear in k, or one with a coefficient under 0.05 eV Å.", "The remaining notes are on the crystal's structure and ground state.", "Its volume ends 8% smaller than in the measured structure from which it began. The calculation leaves out thermal and zero-point expansion."]}, "run_times": {"this_property": ["r²SCAN single point, 2 runs (45 atoms): 11 s (24 k-points) and 26 s (108 k-points) on 16 vCPUs (AMD EPYC).", "r²SCAN single point with band energies, 2 runs (45 atoms, 24 k-points): 11 s (bands at 22 k-points) and 27 s (bands at 100 k-points) on 16 vCPUs (AMD EPYC).", "r²SCAN+SOC single point with band energies (45 atoms, 24 k-points, with a search for the band edges over many further k-points): 2.4 min on 16 vCPUs (AMD EPYC).", "Together these used 59 vCPU-minutes."]}}